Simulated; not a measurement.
{"formula": "SrMoO4", "space_group": "I4_1/a", "property": "relaxed structure and ground state", "method": {"name": "revPBE", "program": "dft", "in_general": "The crystal is relaxed with density functional theory in a plane-wave PAW code, using revPBE, a GGA functional, with spin. DFT starts from a learned potential's guess (PET-MAD or PET-OMat) where that lies near the starting structure, and from the starting structure too where the guess goes far. A few collinear magnetic orders are tried wherever a moment survives, and the relaxation keeps the starting symmetry unless such an order lowers it. All this is at 0 K, for perfectly ordered crystals, without zero-point energy, spin–orbit coupling, a Hubbard U or long-range dispersion forces."}, "values": {"volume_Å3_per_atom": 15.78, "density_g_per_cm3": 4.34, "formation_energy_eV_per_atom": -2.454, "band_gap_eV": 3.75, "least_direct_gap_eV": 3.75, "magnetic_order": "none"}, "structure": {"origin_choice": 2, "cell": {"a": 5.525, "c": 12.405}, "sites": [["Sr", "4a", 0, 0.25, 0.125], ["Mo", "4b", 0, 0.25, 0.625], ["O", "16f", 0.1289, 0.0122, 0.7042]], "relaxed_in": "revPBE", "starting_structure": "a measured one from the Crystallography Open Database", "before_relaxation": {"space_group": "I4_1/a", "origin_choice": 2, "cell": {"a": 5.395, "c": 12.026}, "sites": [["Sr", "4a", 0, 0.25, 0.125], ["Mo", "4b", 0, 0.25, 0.625], ["O", "16f", 0.1354, 0.0127, 0.7067]]}}, "measured": ["Measured at an unlisted temperature: a = 5.395 Å and c = 12.026 Å (Bernuy-Lopez et al., Chemistry of Materials, 2007; COD 4001303). The relaxed volume is 8.2% larger. In the measured cell, the relaxed fractional coordinates put every atom within 0.05 Å of its measured place."], "notes_on_the_results": {"notes": ["Relaxed SrMoO₄: space group I4_1/a, 12 atoms in the primitive cell, 15.78 Å³ per atom, 4.34 g/cm³", "Neighbours: Sr has 8 O (4 at 2.66 and 4 at 2.70 Å) [SrO₈ triangular dodecahedron]. Mo has 4 O at 1.79 Å [MoO₄ tetrahedron]. O has 1 Mo at 1.79 Å and 2 Sr at 2.66 and 2.70 Å. The shortest Sr–Mo distance is 3.91 Å.", "Formation energy: −2.454 eV per atom, from fcc Sr (space group Fm-3m, ferromagnetic in revPBE, unlike the real metal), bcc Mo (space group Im-3m) and O₂ molecules.", "Magnetism: no moments survive from a start with parallel spins.", "Band gap (revPBE): 3.75 eV, direct, at Γ."]}, "run_times": {"this_calculation": ["revPBE single point, 2 runs (12 atoms): 7 s (75 k-points, spin-polarised) and 9 s (200 k-points) on 4 vCPUs (Intel Xeon).", "revPBE relaxation (12 atoms, 75 k-points, 7 steps): 35 s on 4 vCPUs (Intel Xeon).", "revPBE single point with band energies, 2 runs (12 atoms, 4×4×4 k-mesh): 4 s (bands at 3 k-points) and 6 s (bands at 49 k-points) on 4 vCPUs (Intel Xeon).", "Together these used 4.1 vCPU-minutes."]}}